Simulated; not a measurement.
{"formula": "CsGeCl3", "space_group": "R3m", "property": "an insulator's gap by self-consistent GW, the same whatever the starting functional", "method": {"name": "QSGW, starting from the crystal as relaxed in r²SCAN+rVV10", "program": "VASP 6.6.1; our DFT code", "as_run": ["QSGW, by VASP on top of our DFT code's G₀W₀, on the structure that r²SCAN+rVV10 relaxed in our DFT code, without spin–orbit coupling or phonons. Starting from HSE06, the levels and orbitals are iterated in both G and the screening."], "by_quantity": ["band gap, least direct gap: QSGW"], "in_general": "Quasiparticle self-consistent GW iterates the levels and orbitals until they reproduce themselves, so it doesn't depend on the starting functional. Its screening lacks the attraction between electrons and holes and is too weak, so its gaps were 0.55 eV wider than measured ones on average over 154 crystals (Großmann and colleagues, 2025). Spin–orbit coupling and phonons, which both narrow gaps, are left out. Our DFT code calculates the first step and VASP the further cycles. Our own scripts extrapolate the first step in plane waves and k-points, add the cycles' change, corrected for their coarse mesh, and interpolate onto denser bands."}, "notes": ["QSGW, by VASP on top of our DFT code's G₀W₀, on the structure that r²SCAN+rVV10 relaxed in our DFT code, without spin–orbit coupling or phonons. Starting from HSE06, the levels and orbitals are iterated in both G and the screening."], "structure": {"cell": {"a": 7.573, "c": 9.294}, "sites": [["Cs", "3a", 0, 0, 0], ["Ge", "3a", 0, 0, 0.4859], ["Cl", "9b", 0.1534, 0.8466, 0.3485]], "relaxed_in": "r²SCAN+rVV10", "starting_structure": "a calculated one from the Materials Project"}, "values": {"band_gap_by_QSGW_in_eV": 4.04, "least_direct_gap_by_QSGW_in_eV": 4.04}, "notes_on_the_results": {"notes": ["Band gap by QSGW: 4.04 eV, direct, at the zone-boundary point k = (0, 0, 1.5). Here k is in the reciprocal axes of the conventional cell.", "Between the two edge states HSE06 gives a gap of 2.44 eV, one step of GW from it gives 3.53 and QSGW gives 4.04."], "on_the_method": {"caveats": ["The numerical error is about ±0.13 eV, its largest part from the first step's extrapolations."], "uncertainty_of_the_calculation": {"band gap": "0.13 eV"}}}, "run_times": {"this_calculation": ["Our DFT code, G₀W₀@HSE06 quasiparticle energies with their ground state, 2 runs (5 atoms, 371 bands, 100 eV screening cutoff): 20 s (16 k-points) and 31 s (32 k-points) on 4 vCPUs (AMD EPYC).", "Our DFT code, G₀W₀@HSE06 quasiparticle energies with their ground state (5 atoms, 80 k-points, 371 bands, 100 eV screening cutoff): 50 s on 16 vCPUs (Intel Xeon).", "Our DFT code, G₀W₀@r²SCAN quasiparticle energies with their ground state, 3 runs (5 atoms, 2 k-points): from 4 s (371 bands, 100 eV screening cutoff) to 31 s (1,487 bands, 260 eV screening cutoff) on 4 vCPUs (AMD EPYC), summing to 48 s.", "Our DFT code, G₀W₀@r²SCAN quasiparticle energies with their ground state (5 atoms, 2 k-points, 2,817 bands, 400 eV screening cutoff): 44 s on 16 vCPUs (Intel Xeon).", "Our DFT code, r²SCAN+rVV10 single point with band energies, 2 runs (5 atoms, 54 k-points): 4 s (bands at 10 k-points) and 4 s (bands at 2 k-points) on 4 vCPUs."]}}